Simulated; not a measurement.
{"formula": "BAs", "space_group": "F-43m", "property": "the gap in a hybrid made for molecules, with unscreened exchange at long range", "method": {"name": "a long-range corrected hybrid, starting from the crystal as relaxed in r²SCAN", "program": "dft", "settings": {"hybrid": "LC-wPBE"}, "run_in": "LC-ωPBE", "as_run": ["The DFT code calculated the crystal as relaxed in r²SCAN, with no atom moved, in LC-ωPBE, which has no exact exchange at short range and 100% at long range, on PBE."], "in_general": "CAM-B3LYP (Yanai et al., 2004) and LC-ωPBE (Vydrov and Scuseria, 2006) lack a crystal's screening. Spin–orbit coupling and zero-point motion are left out. Allowing for those, in our tests CAM-B3LYP's gaps were 1 to 3 eV too wide in semiconductors and main-group oxides, and LC-ωPBE's 4 to 5, reaching 5 and 7 with partly filled d shells. CAM-B3LYP was within about 1 eV in alkali halides and alkaline-earth fluorides. The DFT code gives the levels and the moments. Our own scripts find the band edges, taking levels between the k-mesh's points from a like hybrid of shorter range."}, "notes": ["The DFT code calculated the crystal as relaxed in r²SCAN, with no atom moved, in LC-ωPBE, which has no exact exchange at short range and 100% at long range, on PBE."], "values": {"band_gap_by_LC-ωPBE_in_eV": 6.2}, "structure": {"cell": {"a": 4.784}, "sites": [["B", "4a", 0, 0, 0], ["As", "4c", 0.25, 0.25, 0.25]], "relaxed_in": "r²SCAN", "starting_structure": "a measured one from the Crystallography Open Database"}, "notes_on_the_results": {"notes": ["Band gap (LC-ωPBE): 6.20 eV, indirect, from Γ to a point near k = (0.78, 0, 0). The least direct gap is 8.64 eV, at Γ. r²SCAN's own gap is 1.38 eV, and its least direct gap is 3.44 eV. Here k is in the reciprocal axes of the conventional cell."]}, "run_times": {"this_calculation": ["LC-ωPBE single point (2 atoms, 8×8×8 k-mesh): 4 s on 16 vCPUs (Intel Xeon).", "The DFT code, double-range-separated hybrid single point with band energies (2 atoms, 8×8×8 k-mesh, bands at 2 k-points): 5 s on 16 vCPUs (Intel Xeon).", "Together these used 2.4 vCPU-minutes."]}}